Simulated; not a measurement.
{"title": "SiH₂Cl* → SiH₂* + Cl*, at the two atoms of one dimer (Si–SiH₂Cl and Ge–Cl) on Si(001)-2×1", "sort": "decomposition of an adsorbed fragment", "process": "epitaxy on Si from the vapour, or its doping, pretreatment or contamination", "equation": "SiH₂Cl* → SiH₂* + Cl*", "surface": "Si(001)-2×1: rows of dimers, eight to a cell. It is clean but for the reacting site. The site is the two atoms of one dimer (Si and Ge), of which the first bears SiH₂Cl and the second Cl. In the equation, * marks a group on the surface.", "series": [{"series": "decomposition of an adsorbed fragment, as the site's atoms change (reaction: SiH₂Cl* → SiH₂* + Cl*; crystal: Si; face: (001)-2×1; cover of the other sites: none; site: the two atoms of one dimer; other atom's group: Cl)", "what_changes": "the site's atoms", "here": "at the two atoms of one dimer (Si–SiH₂Cl and Ge–Cl)"}, {"series": "decomposition of an adsorbed fragment, as the reaction changes (crystal: Si; face: (001)-2×1; cover of the other sites: none; other atom's group: Cl; at the two atoms of one dimer (Si–SiH₂Cl and Ge–Cl))", "what_changes": "the reaction", "here": "SiH₂Cl* → SiH₂* + Cl*"}], "method": {"slab": "The slab has 7 atomic layers, and was built at the bulk's r²SCAN+rVV10 lattice constants. Its lowest two layers are held, as is the underside's ending of H. The top's reconstruction and cover were chosen, and weren't tested against others. For this record DFT relaxed all but the 64 held atoms of the slab's 149 (GeSi₁₁₂H₃₄Cl₂), in a periodic cell of 15.37 by 15.37 Å at 90° (2.36 nm²) that is 25 Å high.", "dft": "Plane-wave PAW DFT in our DFT code, with a cutoff of 510 eV (around which the plane waves fade out), the single k-point (0.25, 0.25), Gaussian smearing of 0.02 eV and a dipole correction. Structures were converged on r²SCAN+rVV10's own forces, to 0.03 eV/Å unless a doubt says otherwise, by our optimiser, in which a learned potential only chooses the next point. Each energy is then a single point with a search for lower electronic states, magnetic ones included. The values in HSE06-D3(BJ), rev-vdW-DF2 and RPBE are such single points on r²SCAN+rVV10's structures, and not those methods' own minima or saddles. RPBE has no dispersion term, so can put a state that dispersion binds, as it does a large adsorbed molecule, far too high.", "search": "Paths were searched with the potential PET-MAD (PET-MAD-S 1.6, learned from r²SCAN without spin), with D3(BJ) added. From 13 choices of reacting atoms it relaxed 103 poses with the bonds half made, tried to climb from 16 of them to saddles, and drove the bonds from 10 other starts, and found 8 paths, repeats included. The choices were of these sorts: the group's Cl moves to a surface Si atom that is two bonds from its site, and its Si atom bonds to a surface Ge atom that is bonded to its site; the group's Cl moves to a surface Si atom that is two bonds from its site, and its Si atom bonds to a surface Si atom that is two bonds from its site; the group's Cl moves to a surface Si atom that is two bonds from its site, and its Si atom bonds to a surface Si atom that is three or more bonds from its site; the group's Cl moves to a surface Si atom that is three or more bonds from its site, and its Si atom bonds to a surface Ge atom that is bonded to its site; the group's Cl moves to a surface Si atom that is three or more bonds from its site, and its Si atom bonds to a surface Si atom that is two bonds from its site; the group's Cl moves to a surface Si atom that is three or more bonds from its site, and its Si atom bonds to a surface Si atom that is three or more bonds from its site. 3 of the lowest paths were then tried in DFT. The record gives one that runs downhill from the gas if there is one, and otherwise the lowest, preferring those without side reactions. Each saddle has a negative curvature in DFT, and was followed down on both sides. A lower path, or another reaction altogether, may exist.", "zero_point_terms": "They are harmonic, from the vibrations of 13 atoms at and around the reacting bonds, with all the others held. Each is for r²SCAN+rVV10's own states, and needn't suit a method whose value is between others.", "warnings": "The optimiser's points go through the program's interface for dynamics, which can warn of a trajectory's energy whenever the search jumps to an unrelated structure. A real change of electronic state at a given structure shows against its single point, and is then listed as a doubt."}, "known_errors": ["This sort of step missed our check against measurements. Against a barrier that we estimated from the measured lifetime of SiH₃ on Si(001) and an assumed prefactor, with zero-point terms added and the lowest of our mechanisms, r²SCAN+rVV10 was 0.34 eV too low (36% of its size). On the same structures the error was 0.34 eV (37%) in HSE06-D3(BJ), 0.53 eV (56%) in rev-vdW-DF2, 0.40 eV (43%) in RPBE.", "In 94 random steps of this kind, a second search with two to four times the tries found a path more than 0.1 eV lower, or one with no barrier, in 6, where barriers averaged 1.0 eV. Six slower ones hadn't ended, and neither search can find a mechanism that wasn't among its routes.", "On our structures, mostly of non-metals, VASP's single points repeated 133 of r²SCAN+rVV10's barriers to 0.008 eV on average (1% of their mean size), and 159 reaction energies to 0.012 eV (1%). A finer k-mesh moved such values by under 0.01 eV on average (under 1%), and by 0.17 eV at most.", "Energies are electronic ones, extrapolated to no smearing, with no zero-point, thermal or entropy terms and no spin–orbit coupling. They hold for this slab and coverage, and the slab's size wasn't varied for this case."], "doubts": ["Some of these results are doubtful; see the notes after them."], "reacting_bonds": {"site_and_mechanism": "the group's Cl moves to a surface Si atom that is three or more bonds from its site, and its Si atom bonds to a surface Si atom that is two bonds from its site", "bonds_to_form": ["Cl147–Si10", "Si146–Si15"], "bonds_to_break": ["Si146–Cl147"]}, "outcome": "One saddle was found on the path.", "values": [{"quantity": "barrier", "definition": "The energy of the saddle less that of the surface before the step.", "eV": {"r²SCAN+rVV10": 0.56, "HSE06-D3(BJ)": 0.55, "rev-vdW-DF2": 0.49, "RPBE": 0.72}, "agreement": "The slab's 3 methods with dispersion span 0.07 eV, or 13% of r²SCAN+rVV10's value.", "zero_point_term_to_add_eV": {"r²SCAN+rVV10": -0.02}}, {"quantity": "reverse barrier", "definition": "The energy of the saddle less that of the path's end.", "eV": {"r²SCAN+rVV10": 1.15, "HSE06-D3(BJ)": 1.02, "rev-vdW-DF2": 0.75, "RPBE": 0.93}, "agreement": "The slab's 3 methods with dispersion span 0.40 eV, or 35% of r²SCAN+rVV10's value.", "zero_point_term_to_add_eV": {"r²SCAN+rVV10": -0.02}}, {"quantity": "reaction energy", "definition": "The energy of the path's end less that of the surface before the step. It's negative where the step releases energy. The product is the minimum in which this path ends, relaxed again from a start with unpaired spins, and may not be the lowest.", "eV": {"r²SCAN+rVV10": -0.58, "HSE06-D3(BJ)": -0.47, "rev-vdW-DF2": -0.26, "RPBE": -0.21}, "agreement": "The slab's 3 methods with dispersion agree on the sign, and span 0.32 eV, or 55% of r²SCAN+rVV10's value. RPBE, without dispersion, has the same sign as r²SCAN+rVV10.", "zero_point_term_to_add_eV": {"r²SCAN+rVV10": 0.0}}, {"quantity": "reaction energy to the lowest product found", "definition": "The same equation's energy, to the lowest product of a separate search over sites and conformers, which a learned potential proposed and DFT relaxed. No path to that product was calculated. This case's series take this value. Its route or site, before it relaxed: the group's Cl moves to a surface Si atom that is three or more bonds from its site, and its Si atom bonds to a surface Si atom that is two bonds from its site. In it Si7 is bonded to Si23, Si8, Si146 and Si19; Si8 is bonded to Cl147, Si24, Si20 and Si7; Si146 is bonded to H148, H149, Si11 and Si7; Cl147 is bonded to Si8.", "eV": {"r²SCAN+rVV10": -0.78, "HSE06-D3(BJ)": -0.72, "rev-vdW-DF2": -0.66, "RPBE": -0.62}, "agreement": "The slab's 3 methods with dispersion agree on the sign, and span 0.12 eV, or 15% of r²SCAN+rVV10's value. RPBE, without dispersion, has the same sign as r²SCAN+rVV10."}], "rate_constants": {"about": "log₁₀ of rates in s⁻¹ over one saddle at one site, by harmonic transition-state theory. Each takes its method's energies, and r²SCAN+rVV10's quantum vibrations of the atoms that the zero-point terms cover, with those under 50 cm⁻¹ raised to that. The spread is that of the methods with dispersion. It isn't the whole error, since tunnelling, other paths, anharmonic motion and the other atoms' entropy are left out. None is given where a barrier is too low for the theory, or from a molecule that the method binds by under 3kT. They haven't been checked against measurements, and aren't rates of growth or etching.", "tables": [{"of": "From the surface before the step over the saddle.", "rates": [{"celsius": 400, "log10_per_second": {"r²SCAN+rVV10": 7.6, "HSE06-D3(BJ)": 7.7, "rev-vdW-DF2": 8.2, "RPBE": 6.4}, "spread_in_decades": 0.6}, {"celsius": 600, "log10_per_second": {"r²SCAN+rVV10": 8.6, "HSE06-D3(BJ)": 8.6, "rev-vdW-DF2": 9.0, "RPBE": 7.7}, "spread_in_decades": 0.4}, {"celsius": 800, "log10_per_second": {"r²SCAN+rVV10": 9.2, "HSE06-D3(BJ)": 9.2, "rev-vdW-DF2": 9.5, "RPBE": 8.4}, "spread_in_decades": 0.3}, {"celsius": 1000, "log10_per_second": {"r²SCAN+rVV10": 9.6, "HSE06-D3(BJ)": 9.6, "rev-vdW-DF2": 9.9, "RPBE": 9.0}, "spread_in_decades": 0.3}]}, {"of": "Backwards from the path's end over the saddle.", "rates": [{"celsius": 400, "log10_per_second": {"r²SCAN+rVV10": 4.1, "HSE06-D3(BJ)": 5.0, "rev-vdW-DF2": 7.1, "RPBE": 5.7}, "spread_in_decades": 3.0}, {"celsius": 600, "log10_per_second": {"r²SCAN+rVV10": 6.1, "HSE06-D3(BJ)": 6.8, "rev-vdW-DF2": 8.4, "RPBE": 7.3}, "spread_in_decades": 2.3}, {"celsius": 800, "log10_per_second": {"r²SCAN+rVV10": 7.3, "HSE06-D3(BJ)": 7.9, "rev-vdW-DF2": 9.2, "RPBE": 8.3}, "spread_in_decades": 1.9}, {"celsius": 1000, "log10_per_second": {"r²SCAN+rVV10": 8.2, "HSE06-D3(BJ)": 8.7, "rev-vdW-DF2": 9.7, "RPBE": 9.0}, "spread_in_decades": 1.5}]}]}, "notes": ["The search met a form of the surface 0.05 eV below the one that it began from, and energies count from the lower. A state that doesn't share that form may be too high by about as much.", "HSE06-D3(BJ)'s values are less sure, since the program warned of the surface before the step, the saddle and the path's end (dispersion reference change)."], "states": {"about": "All of these are r²SCAN+rVV10's, unless a key names another method. An atom's number is its place in the cell, and a bonded neighbour is any atom within about 1.3 times the sum of the covalent radii, which at a saddle can be a mere contact. Energies count from the surface before the step, with any arriving gas far away. An imaginary wavenumber is from DFT's curvature along a direction that the optimiser's model gave, so its size is a lower limit. Stiff vibrations are the harmonic ones above 1300 cm⁻¹, of the atoms around the reacting bonds alone. Bader's charges are left out where their basins were doubtful, and on a slab with covalent bonds between like atoms, where their signs can mislead. Löwdin's are on another scale, and are too positive by the electrons that their orbitals miss, as their mean shows. Atoms' moments are Hirshfeld's. A slab's gap and edges are those of the whole thin slab at its k-points, surface states and underside included, so they aren't the material's own. Those points omit Γ, so they can overstate even the slab's gap, and serve only to compare states. The dipole is the whole cell's, and is positive where its positive end is on top.", "in_order": [{"state": "the surface before the step", "is": "a minimum", "energy_eV": 0.0, "lengths_Å": {"Cl147–Si10": 3.57, "Si146–Si15": 4.81, "Si146–Cl147": 2.08}, "stiff_vibrations_per_cm": [2220, 2237], "bonded_neighbours_Å": {"Si10": "Si26 2.33, Si22 2.33, Si9 2.34", "Si15": "Si16 2.32, Si31 2.33, Si27 2.34", "Si146": "H149 1.48, H148 1.48, Cl147 2.08, Si11 2.33", "Cl147": "Si146 2.08"}, "loewdin_charges_e": {"Si10": 0.25, "Si15": 0.23, "Si146": 0.65, "Cl147": -0.26, "mean of all atoms": 0.04}, "gap_eV": {"r²SCAN+rVV10": 0.65, "HSE06-D3(BJ)": 1.03}, "band_edges_from_the_vacuum_eV": {"r²SCAN+rVV10": {"highest_filled": -5.43, "lowest_empty": -4.78}, "HSE06-D3(BJ)": {"highest_filled": -5.61, "lowest_empty": -4.58}}, "dipole_e_Å": -0.43}, {"state": "the path's start", "is": "a minimum", "energy_eV": 0.02, "lengths_Å": {"Cl147–Si10": 3.52, "Si146–Si15": 4.4, "Si146–Cl147": 2.08}}, {"state": "the saddle", "is": "a saddle", "energy_eV": 0.56, "lengths_Å": {"Cl147–Si10": 2.29, "Si146–Si15": 3.05, "Si146–Cl147": 2.51}, "angles_deg": {"Si146–Cl147–Si10": 114, "Cl147–Si146–Si15": 153}, "imaginary_wavenumber_per_cm": 175, "stiff_vibrations_per_cm": [2204, 2245], "bonded_neighbours_Å": {"Si10": "Cl147 2.29, Si22 2.34, Si26 2.35, Si9 2.49", "Si15": "Si16 2.35, Si27 2.38, Si31 2.40", "Si146": "H149 1.48, H148 1.48, Si11 2.37, Cl147 2.51", "Cl147": "Si10 2.29, Si146 2.51"}, "loewdin_charges_e": {"Si10": 0.3, "Si15": -0.14, "Si146": 0.53, "Cl147": -0.17, "mean of all atoms": 0.04}, "gap_eV": {"r²SCAN+rVV10": 0.53, "HSE06-D3(BJ)": 0.89}, "dipole_e_Å": -0.32}, {"state": "the path's end", "is": "a minimum", "energy_eV": -0.58, "lengths_Å": {"Cl147–Si10": 2.08, "Si146–Si15": 2.4, "Si146–Cl147": 4.23}, "stiff_vibrations_per_cm": [2168, 2191], "bonded_neighbours_Å": {"Si10": "Cl147 2.08, Si22 2.36, Si26 2.36, Si9 2.40", "Si15": "Si27 2.36, Si16 2.39, Si31 2.40, Si146 2.40", "Si146": "H148 1.49, H149 1.49, Si15 2.40, Si11 2.41", "Cl147": "Si10 2.08"}, "loewdin_charges_e": {"Si10": 0.38, "Si15": 0.02, "Si146": 0.36, "Cl147": -0.23, "mean of all atoms": 0.04}, "moments_muB": {"cell": 0.0, "Si16": -0.58, "Si9": 0.57}, "gap_eV": {"r²SCAN+rVV10": 0.65, "HSE06-D3(BJ)": 0.98}, "dipole_e_Å": -0.41}]}, "structures": {"about": "Positions in Å of the reacting groups and the atoms that hold them, with the vacuum along +z. The slab is periodic in its plane, so two bonded atoms may be printed a cell apart. The minima and saddles are r²SCAN+rVV10's.", "the path's start": "Si9 0.64 7.69 15.28; Si10 2.87 7.69 14.54; Si11 8.25 7.69 14.96; Si15 8.29 11.51 15.23; Si16 10.50 11.59 14.54; Si22 3.74 5.66 13.79; Si26 3.74 9.72 13.80; Si27 7.79 9.68 13.79; Si31 7.78 13.35 13.81; Si146 7.45 7.65 17.15; Cl147 5.38 7.46 17.00; H148 7.93 6.48 17.91; H149 7.72 8.90 17.89", "the saddle": "Si9 0.78 7.70 15.39; Si10 3.20 7.69 14.84; Si11 8.11 7.80 14.87; Si15 8.26 11.34 15.17; Si16 10.52 11.57 14.55; Si22 3.72 5.68 13.75; Si26 3.76 9.70 13.75; Si27 7.83 9.68 13.51; Si31 7.73 13.29 13.87; Si146 6.70 9.00 16.34; Cl147 4.63 7.61 16.63; H148 6.81 9.17 17.81; H149 5.79 9.95 15.68", "the path's end": "Si9 0.81 7.69 14.95; Si10 3.21 7.68 14.94; Si11 8.30 7.88 15.00; Si15 8.45 11.30 15.00; Si16 10.82 11.51 14.93; Si22 3.73 5.69 13.79; Si26 3.77 9.67 13.80; Si27 7.86 9.60 13.47; Si31 7.75 13.32 13.90; Si146 7.64 9.63 16.52; Cl147 3.92 7.64 16.90; H148 8.04 9.61 17.95; H149 6.15 9.70 16.43"}, "notes_on_the_results": {"doubts": ["A further relaxation, which began with an unpaired electron on each lone dangling bond, lowered the path's end by 0.28 eV in r²SCAN+rVV10, and the values use that form. The way to it wasn't calculated, and any other state with two such bonds may be too high by about as much.", "The program warned of the lowest product in HSE06-D3(BJ) (dispersion reference change)."]}, "run_times": ["relaxations with the learned potential PET-MAD and D3(BJ) (149 atoms): 70 s on 8 vCPUs (Intel Xeon).", "r²SCAN+rVV10 relaxation in our DFT code, with the learned potential PET-MAD choosing the steps, 20 runs (149 to 151 atoms): 75 to 658 s each on 16 vCPUs (AMD EPYC, Intel Xeon).", "r²SCAN+rVV10 single point in our DFT code, with a search for lower electronic states, 24 runs (149 atoms): 123 to 584 s each on 16 vCPUs (AMD EPYC, Intel Xeon).", "search for the step's paths with the learned potential PET-MAD and D3(BJ) (149 atoms): 2,774 s on 16 vCPUs (Intel Xeon).", "r²SCAN+rVV10 search for saddles and their ends in our DFT code, with the learned potential PET-MAD choosing the steps, 2 runs (149 atoms): 1,693 to 2,087 s each on 16 vCPUs (AMD EPYC).", "rev-vdW-DF2 single point in our DFT code, with a search for lower electronic states, 2 runs (149 atoms): 123 to 177 s each on 16 vCPUs (AMD EPYC, Intel Xeon).", "RPBE single point in our DFT code, with a search for lower electronic states, 2 runs (149 atoms): 99 to 130 s each on 16 vCPUs (AMD EPYC, Intel Xeon).", "HSE06-D3(BJ) single point in our DFT code, with a search for lower electronic states (149 atoms): 30 s on one H100.", "rev-vdW-DF2 single points on 2 structures in our DFT code, with a search for lower electronic states, 2 runs (149 atoms): 186 to 289 s each on 16 vCPUs (AMD EPYC).", "RPBE single points on 2 structures in our DFT code, with a search for lower electronic states, 2 runs (149 atoms): 167 to 207 s each on 16 vCPUs (AMD EPYC).", "HSE06-D3(BJ) single points on 2 structures in our DFT code, with a search for lower electronic states (149 atoms): 1,167 s on 16 vCPUs (AMD EPYC).", "r²SCAN+rVV10 force constants by finite differences in our DFT code, 5 runs (149 atoms): 1,035 to 7,044 s each on 16 vCPUs (AMD EPYC, Intel Xeon, Intel Xeon 6975P-C).", "HSE06-D3(BJ) single points on 2 structures in our DFT code, with a search for lower electronic states (149 atoms): 45 s on one H100.", "search for the lowest product with the learned potential PET-MAD and D3(BJ) (149 atoms): 491 s on 16 vCPUs (AMD EPYC).", "HSE06-D3(BJ) single point in our DFT code, with a search for lower electronic states (149 atoms): 1,621 s on 16 vCPUs (Intel Xeon)."]}